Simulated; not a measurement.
{"material": "amorphous Al₂Hf₂O₇ on InGaAs₂", "family": "amorphous insulators on silicon, germanium and other cubic channels", "design": {"channel": "InGaAs2", "host": "Al", "guest": "Hf", "share": 0.5, "nitrogen": 0}, "what": "one periodic stack of amorphous Al₂Hf₂O₇ and InGaAs₂(001), with two interfaces", "formula": "Al28Ga24Hf28In24As40O110", "method": "A stack is periodic, with two abrupt interfaces on InGaAs₂(001), and has no native oxide, interlayer, hydrogen or fixed charge. Both of the channel's faces end in Ga and In. The insulator has just enough extra anions to take the electrons of the faces' cut bonds. The channel is an unstrained, ordered cell of eight atoms, and not a random alloy. The insulator was melted and quenched between the faces by the learned potential PET-MAD, with every mass set to 25 u, under restraints that keep the channel whole, its back bonds free of anions, the anions apart and the film unpolarised. Then r²SCAN relaxed it for up to about eight steps at one k-point, with the channel's inner planes held, and lined up the two sides by the potentials at their atoms. The insulator's edges are medians over 6 cells of the glass alone, which PET-MAD quenched and r²SCAN relaxed. They are from PBE0 with 1/ε∞ of exact exchange, in one snapshot of PET-MAD's zero-point and 300 K vibrations. The channel's edges are HSE06's at r²SCAN's lattice, with the valence edge raised as spin–orbit coupling raises r²SCAN's. The code is our DFT code, but for the channel's lattice and spin–orbit shift and the glass's ε∞, which are VASP's.", "check_against_measurements": {"summary": "This method failed its check, against internal photoemission from one group on 12 channels and photoemission from seven groups on silicon. Between channels, a change in the insulator's conduction edge over the channel's valence edge was 0.68 eV off (root mean square), where 0.5 was allowed and predicting no change gives 0.70. A change of insulator was 0.69 eV off for electrons, against 0.64, and 0.87 for holes, against 0.92. Without silica, both were about twice as far off as predicting no change. Against internal photoemission, the conduction edges of insulators other than silica lay 0.5 eV too low on silicon, on average, and 0.5 eV too high on germanium. Barriers for holes were 0.7 eV too high on average, and Al₂O₃'s and HfO₂'s on silicon 0.9 to 2.3 eV too high. Nine of the alloy channels weren't compared, SiGe among them. The channel's gap, which the barrier for electrons subtracts, is unchecked, as are the density, the permittivity and the bonds.", "properties": {}}, "caveats": ["The potential feels no long-range field, and it sets where the ions near the interface end up, and so the interface's dipole. Melting eight pairs again in r²SCAN moved their mean barriers by up to 0.7 eV, and the standard errors leave that out.", "A stack has a gap if r²SCAN gives it over 0.3 eV at its one k-point. The others are averaged in, and the mean is unsound if they are the majority.", "By our own rule, a cell is partly crystallised if its cations' strongest Bragg peak is over half a perfect crystal's. Glassy ones have 0.15 to 0.4 of it, and some lie between.", "The hybrid's gaps of these glasses can miss those of real films by about 2 eV either way. Silica's is 9.9 eV against a measured 8.9 (Afanas'ev and Stesmans, 2000)."], "against_photoemission": "This very pair wasn't compared. In the check's Al₂O₃ on InGaAs₂, the insulator's conduction edge over the channel's valence edge is 0.27 eV below one group's measured value, and the barrier for holes is 1.33 eV above what follows from that group's gap of the insulator. In the check's HfO₂ on InGaAs₂, the insulator's conduction edge over the channel's valence edge is within 0.1 eV of one group's measured value, and the barrier for holes is 0.55 eV above what follows from that group's gap of the insulator. This design may miss by another amount.", "this_stack": {"electron_barrier_ev": 2.717, "hole_barrier_ev": 3.404, "r2scan_gap_at_one_k_point_ev": 1.308}, "mean_of_all_stacks": {"electron_barrier_ev": 3.043, "hole_barrier_ev": 3.079, "percent_with_a_gap": 100.0}, "partly_crystallised": false, "strongest_bragg_peak_of_the_cations": 0.151, "mean_atom_of_the_channel_faces": {"bonds_to_insulator_anions": 2.188, "bonds_to_insulator_cations": 0.25, "bonds_along_the_face": 0.0, "share_with_under_four_bonds": 0.0}, "largest_force_left_ev_angstrom": 0.093, "quench_ps": 13.8, "structure_from_learned_potential": {"lattice_angstrom": [[11.782, 0.0, 0.0], [0.0, 11.782, 0.0], [0.0, 0.0, 31.834]], "sites_fractional": [["Ga", 0.9827, 0.0171, 0.4613], ["In", 0.2661, 0.2411, 0.4661], ["Ga", 0.0148, 0.5101, 0.4572], ["In", 0.2325, 0.7291, 0.4618], ["Ga", 0.5102, 0.9951, 0.4592], ["In", 0.7992, 0.3071, 0.4743], ["Ga", 0.5471, 0.5326, 0.4627], ["In", 0.7602, 0.7694, 0.4729], ["As", 0.1259, 0.3712, 0.4164], ["As", 0.403, 0.1355, 0.4151], ["As", 0.1125, 0.8816, 0.4205], ["As", 0.395, 0.6275, 0.4194], ["As", 0.6342, 0.3804, 0.4216], ["As", 0.8877, 0.1563, 0.4172], ["As", 0.624, 0.8675, 0.4167], ["As", 0.8909, 0.6439, 0.4201], ["Ga", 0.0087, 0.2593, 0.3688], ["In", 0.2566, 0.0063, 0.3735], ["Ga", 0.0037, 0.7582, 0.3708], ["In", 0.2553, 0.5016, 0.3714], ["Ga", 0.5091, 0.2584, 0.3698], ["In", 0.7561, 0.0087, 0.3737], ["Ga", 0.5019, 0.7531, 0.3702], ["In", 0.7595, 0.5102, 0.3723], ["As", 0.1151, 0.125, 0.3238], ["As", 0.385, 0.375, 0.3238], ["As", 0.1151, 0.625, 0.3238], ["As", 0.385, 0.875, 0.3238], ["As", 0.6151, 0.125, 0.3238], ["As", 0.885, 0.375, 0.3238], ["As", 0.6151, 0.625, 0.3238], ["As", 0.885, 0.875, 0.3238], ["Ga", 0.0, 0.0, 0.2776], ["In", 0.25, 0.25, 0.2776], ["Ga", 0.0, 0.5, 0.2776], ["In", 0.25, 0.75, 0.2776], ["Ga", 0.5, 0.0, 0.2776], ["In", 0.75, 0.25, 0.2776], ["Ga", 0.5, 0.5, 0.2776], ["In", 0.75, 0.75, 0.2776], ["As", 0.1151, 0.375, 0.2313], ["As", 0.385, 0.125, 0.2313], ["As", 0.1151, 0.875, 0.2313], ["As", 0.385, 0.625, 0.2313], ["As", 0.6151, 0.375, 0.2313], ["As", 0.885, 0.125, 0.2313], ["As", 0.6151, 0.875, 0.2313], ["As", 0.885, 0.625, 0.2313], ["Ga", 0.0, 0.25, 0.185], ["In", 0.25, 0.0, 0.185], ["Ga", 0.0, 0.75, 0.185], ["In", 0.25, 0.5, 0.185], ["Ga", 0.5, 0.25, 0.185], ["In", 0.75, 0.0, 0.185], ["Ga", 0.5, 0.75, 0.185], ["In", 0.75, 0.5, 0.185], ["As", 0.1151, 0.125, 0.1388], ["As", 0.385, 0.375, 0.1388], ["As", 0.1151, 0.625, 0.1388], ["As", 0.385, 0.875, 0.1388], ["As", 0.6151, 0.125, 0.1388], ["As", 0.885, 0.375, 0.1388], ["As", 0.6151, 0.625, 0.1388], ["As", 0.885, 0.875, 0.1388], ["Ga", 0.0042, 0.001, 0.0924], ["In", 0.2485, 0.2533, 0.0894], ["Ga", 0.0005, 0.4989, 0.0927], ["In", 0.2525, 0.7454, 0.0934], ["Ga", 0.5009, 0.0019, 0.095], ["In", 0.7532, 0.2494, 0.0924], ["Ga", 0.4978, 0.4972, 0.0924], ["In", 0.7574, 0.7439, 0.0928], ["As", 0.116, 0.3903, 0.0422], ["As", 0.3939, 0.1233, 0.0466], ["As", 0.1225, 0.8728, 0.0472], ["As", 0.3797, 0.6189, 0.0442], ["As", 0.6135, 0.3725, 0.047], ["As", 0.8971, 0.1325, 0.0464], ["As", 0.6233, 0.8797, 0.0518], ["As", 0.8839, 0.6142, 0.0448], ["Ga", 0.9853, 0.279, 0.9979], ["In", 0.2916, 0.9629, 0.0057], ["Ga", 0.0088, 0.7402, 0.0043], ["In", 0.2267, 0.5308, 0.9892], ["Ga", 0.5275, 0.2264, 0.0001], ["In", 0.7488, 0.0129, 0.0072], ["Ga", 0.5049, 0.756, 0.0103], ["In", 0.7253, 0.5108, 0.9989], ["O", 0.2738, 0.3871, 0.5068], ["O", 0.0182, 0.8675, 0.6064], ["O", 0.7749, 0.839, 0.539], ["O", 0.6635, 0.3082, 0.7743], ["O", 0.098, 0.2218, 0.965], ["Hf", 0.9253, 0.8926, 0.7394], ["O", 0.5221, 0.2015, 0.8662], ["O", 0.236, 0.1383, 0.8744], ["O", 0.8657, 0.4357, 0.8814], ["O", 0.2967, 0.0275, 0.9442], ["Hf", 0.5824, 0.4728, 0.7773], ["O", 0.8346, 0.2258, 0.8161], ["O", 0.0131, 0.098, 0.6476], ["Hf", 0.7598, 0.2618, 0.5888], ["Al", 0.854, 0.6184, 0.7619], ["O", 0.5919, 0.8334, 0.8158], ["O", 0.8374, 0.7346, 0.7256], ["O", 0.4368, 0.2377, 0.5114], ["O", 0.955, 0.4041, 0.8031], ["Hf", 0.1505, 0.1097, 0.7544], ["O", 0.1184, 0.6686, 0.9698], ["Al", 0.4093, 0.3735, 0.5304], ["O", 0.0828, 0.5518, 0.8663], ["O", 0.49, 0.7638, 0.8874], ["Hf", 0.3706, 0.17, 0.8356], ["Al", 0.4074, 0.2971, 0.7303], ["O", 0.1101, 0.3334, 0.8634], ["O", 0.1591, 0.7271, 0.591], ["O", 0.645, 0.4016, 0.847], ["Hf", 0.9269, 0.9064, 0.9295], ["Hf", 0.9832, 0.7726, 0.8402], ["Hf", 0.3376, 0.9669, 0.6984], ["O", 0.8347, 0.9736, 0.7818], ["Hf", 0.1854, 0.1535, 0.6406], ["O", 0.1226, 0.1869, 0.5758], ["O", 0.2445, 0.5297, 0.9216], ["Hf", 0.586, 0.9729, 0.8469], ["O", 0.27, 0.8058, 0.9068], ["O", 0.667, 0.6105, 0.4903], ["O", 0.6022, 0.5985, 0.8256], ["O", 0.9807, 0.5631, 0.7442], ["Hf", 0.5749, 0.116, 0.7421], ["O", 0.3391, 0.5761, 0.8318], ["Hf", 0.7824, 0.0205, 0.5236], ["O", 0.3762, 0.948, 0.4791], ["Hf", 0.4738, 0.7155, 0.8216], ["Hf", 0.4827, 0.2934, 0.629], ["O", 0.0639, 0.2477, 0.7271], ["Al", 0.1928, 0.5004, 0.5275], ["O", 0.3918, 0.3763, 0.5858], ["O", 0.572, 0.9837, 0.9114], ["O", 0.4955, 0.4771, 0.641], ["Al", 0.0156, 0.7069, 0.6048], ["O", 0.9614, 0.0431, 0.5219], ["Al", 0.7916, 0.3663, 0.9243], ["O", 0.7319, 0.1488, 0.7175], ["O", 0.4169, 0.03, 0.5564], ["O", 0.4516, 0.9235, 0.6469], ["O", 0.3258, 0.3357, 0.6874], ["O", 0.2454, 0.1186, 0.7002], ["O", 0.7037, 0.2514, 0.9067], ["O", 0.2589, 0.6345, 0.7455], ["O", 0.5029, 0.6833, 0.6869], ["Al", 0.3209, 0.5269, 0.778], ["O", 0.9817, 0.6592, 0.6578], ["O", 0.2349, 0.9542, 0.7536], ["O", 0.7735, 0.2017, 0.5269], ["Hf", 0.6733, 0.2286, 0.8367], ["O", 0.3648, 0.1501, 0.6277], ["Hf", 0.1404, 0.103, 0.927], ["Al", 0.3795, 0.5273, 0.6073], ["Hf", 0.1921, 0.7929, 0.7732], ["O", 0.0153, 0.1174, 0.8816], ["O", 0.733, 0.6621, 0.8926], ["Al", 0.5889, 0.5606, 0.672], ["Al", 0.3247, 0.9226, 0.5289], ["O", 0.1257, 0.4859, 0.7013], ["O", 0.9149, 0.4401, 0.4967], ["O", 0.0079, 0.7597, 0.9031], ["O", 0.3648, 0.3355, 0.8654], ["Al", 0.2194, 0.4224, 0.6656], ["O", 0.3025, 0.5629, 0.5566], ["Al", 0.1009, 0.0902, 0.5336], ["Hf", 0.8935, 0.9695, 0.6267], ["O", 0.0165, 0.0326, 0.7283], ["O", 0.2265, 0.9822, 0.6347], ["O", 0.1801, 0.9689, 0.5469], ["Hf", 0.3986, 0.9111, 0.9148], ["Al", 0.3016, 0.7103, 0.5692], ["Al", 0.0665, 0.3245, 0.5872], ["O", 0.7321, 0.0718, 0.8656], ["O", 0.6344, 0.1297, 0.9771], ["O", 0.1371, 0.3225, 0.6368], ["O", 0.429, 0.1889, 0.7697], ["O", 0.3242, 0.8617, 0.5854], ["O", 0.9091, 0.6318, 0.5732], ["Al", 0.8227, 0.3477, 0.7802], ["O", 0.8526, 0.9739, 0.6864], ["Al", 0.9998, 0.431, 0.8555], ["Hf", 0.16, 0.6831, 0.9053], ["O", 0.0364, 0.1183, 0.8041], ["Al", 0.5129, 0.1336, 0.538], ["O", 0.869, 0.3544, 0.9706], ["O", 0.4776, 0.5187, 0.9039], ["Al", 0.4301, 0.7717, 0.6486], ["Hf", 0.9147, 0.1571, 0.6988], ["Hf", 0.5808, 0.6411, 0.9175], ["Hf", 0.5227, 0.3581, 0.9023], ["Al", 0.3957, 0.7024, 0.7293], ["O", 0.1528, 0.7437, 0.8339], ["Al", 0.6487, 0.5382, 0.5403], ["O", 0.7307, 0.5944, 0.6653], ["O", 0.2963, 0.7723, 0.5188], ["O", 0.6535, 0.334, 0.6354], ["O", 0.4713, 0.6099, 0.7653], ["O", 0.0287, 0.8678, 0.7912], ["O", 0.8151, 0.7988, 0.627], ["Hf", 0.7061, 0.3108, 0.6944], ["Hf", 0.2462, 0.4566, 0.8629], ["Al", 0.169, 0.8842, 0.5941], ["O", 0.4189, 0.4097, 0.767], ["Hf", 0.756, 0.5514, 0.8489], ["O", 0.4207, 0.8541, 0.9763], ["Hf", 0.0655, 0.4066, 0.7529], ["O", 0.3709, 0.7915, 0.7791], ["Hf", 0.8929, 0.0601, 0.8311], ["O", 0.8627, 0.3285, 0.7275], ["O", 0.6073, 0.0478, 0.5063], ["O", 0.7976, 0.0631, 0.5891], ["Al", 0.6815, 0.0946, 0.923], ["O", 0.2639, 0.538, 0.6402], ["O", 0.5305, 0.248, 0.6989], ["O", 0.6006, 0.6619, 0.9788], ["O", 0.4702, 0.3024, 0.9555], ["O", 0.5187, 0.4742, 0.5197], ["O", 0.3258, 0.7966, 0.6921], ["O", 0.8919, 0.8177, 0.9796], ["O", 0.1375, 0.1351, 0.4843], ["O", 0.0648, 0.9702, 0.9511], ["O", 0.8307, 0.9477, 0.4693], ["O", 0.618, 0.4626, 0.7156], ["O", 0.9184, 0.3382, 0.5847], ["Al", 0.8311, 0.6959, 0.6689], ["O", 0.611, 0.0905, 0.8018], ["O", 0.6607, 0.6441, 0.5769], ["O", 0.131, 0.5866, 0.488], ["Al", 0.0677, 0.6285, 0.7036], ["O", 0.0774, 0.4533, 0.5589], ["O", 0.8009, 0.0172, 0.9437], ["Al", 0.9075, 0.4708, 0.5527], ["O", 0.766, 0.5024, 0.7805], ["O", 0.415, 0.6791, 0.6064], ["Al", 0.376, 0.9994, 0.6079], ["O", 0.5754, 0.2062, 0.5823], ["O", 0.1957, 0.4434, 0.791], ["O", 0.4151, 0.9998, 0.8526], ["O", 0.4834, 0.9886, 0.7257], ["O", 0.2258, 0.2045, 0.8006], ["Al", 0.1169, 0.1899, 0.8439], ["O", 0.0796, 0.768, 0.7245], ["O", 0.6795, 0.4648, 0.9359], ["O", 0.8674, 0.6634, 0.816], ["O", 0.8992, 0.909, 0.864], ["O", 0.7496, 0.4312, 0.5551], ["Al", 0.7779, 0.7285, 0.5774], ["O", 0.8281, 0.234, 0.6522]]}, "structure_after_r2scan": {"lattice_angstrom": [[11.782, 0.0, 0.0], [0.0, 11.782, 0.0], [0.0, 0.0, 31.834]], "sites_fractional": [["Ga", 0.976, 0.0179, 0.4586], ["In", 0.2521, 0.233, 0.463], ["Ga", 0.0116, 0.5041, 0.4542], ["In", 0.2238, 0.7228, 0.46], ["Ga", 0.4994, 0.9884, 0.457], ["In", 0.78, 0.3125, 0.478], ["Ga", 0.5324, 0.5288, 0.457], ["In", 0.752, 0.7637, 0.4689], ["As", 0.1208, 0.366, 0.4138], ["As", 0.3974, 0.1333, 0.4141], ["As", 0.1064, 0.8784, 0.4196], ["As", 0.386, 0.6281, 0.416], ["As", 0.6262, 0.3751, 0.4194], ["As", 0.8763, 0.1597, 0.4173], ["As", 0.6166, 0.8648, 0.4144], ["As", 0.8888, 0.6408, 0.4185], ["Ga", 0.0018, 0.2531, 0.3683], ["In", 0.2528, 0.0017, 0.3737], ["Ga", 0.0021, 0.7559, 0.3699], ["In", 0.2517, 0.4978, 0.3704], ["Ga", 0.5063, 0.2556, 0.3692], ["In", 0.7542, 0.0072, 0.3746], ["Ga", 0.4984, 0.7504, 0.3687], ["In", 0.7562, 0.5059, 0.3725], ["As", 0.1151, 0.125, 0.3238], ["As", 0.385, 0.375, 0.3238], ["As", 0.1151, 0.625, 0.3238], ["As", 0.385, 0.875, 0.3238], ["As", 0.6151, 0.125, 0.3238], ["As", 0.885, 0.375, 0.3238], ["As", 0.6151, 0.625, 0.3238], ["As", 0.885, 0.875, 0.3238], ["Ga", 0.0, 0.0, 0.2776], ["In", 0.25, 0.25, 0.2776], ["Ga", 0.0, 0.5, 0.2776], ["In", 0.25, 0.75, 0.2776], ["Ga", 0.5, 0.0, 0.2776], ["In", 0.75, 0.25, 0.2776], ["Ga", 0.5, 0.5, 0.2776], ["In", 0.75, 0.75, 0.2776], ["As", 0.1151, 0.375, 0.2313], ["As", 0.385, 0.125, 0.2313], ["As", 0.1151, 0.875, 0.2313], ["As", 0.385, 0.625, 0.2313], ["As", 0.6151, 0.375, 0.2313], ["As", 0.885, 0.125, 0.2313], ["As", 0.6151, 0.875, 0.2313], ["As", 0.885, 0.625, 0.2313], ["Ga", 0.0, 0.25, 0.185], ["In", 0.25, 0.0, 0.185], ["Ga", 0.0, 0.75, 0.185], ["In", 0.25, 0.5, 0.185], ["Ga", 0.5, 0.25, 0.185], ["In", 0.75, 0.0, 0.185], ["Ga", 0.5, 0.75, 0.185], ["In", 0.75, 0.5, 0.185], ["As", 0.1151, 0.125, 0.1388], ["As", 0.385, 0.375, 0.1388], ["As", 0.1151, 0.625, 0.1388], ["As", 0.385, 0.875, 0.1388], ["As", 0.6151, 0.125, 0.1388], ["As", 0.885, 0.375, 0.1388], ["As", 0.6151, 0.625, 0.1388], ["As", 0.885, 0.875, 0.1388], ["Ga", 0.0026, 0.0017, 0.0925], ["In", 0.2487, 0.2506, 0.0899], ["Ga", 0.9994, 0.4958, 0.093], ["In", 0.2503, 0.748, 0.0936], ["Ga", 0.5026, 0.9977, 0.0942], ["In", 0.7519, 0.2499, 0.0916], ["Ga", 0.4989, 0.4954, 0.0923], ["In", 0.7556, 0.7431, 0.0929], ["As", 0.1074, 0.379, 0.0424], ["As", 0.3894, 0.1152, 0.046], ["As", 0.1154, 0.8718, 0.0466], ["As", 0.3776, 0.6166, 0.0454], ["As", 0.6075, 0.3661, 0.0446], ["As", 0.8906, 0.1269, 0.0448], ["As", 0.6183, 0.8702, 0.0489], ["As", 0.8723, 0.6026, 0.0454], ["Ga", 0.974, 0.2714, 0.9957], ["In", 0.2862, 0.9563, 0.0043], ["Ga", 0.9947, 0.7342, 0.0087], ["In", 0.2197, 0.5256, 0.9964], ["Ga", 0.5238, 0.212, 0.9991], ["In", 0.748, 1.0, 0.0048], ["Ga", 0.5006, 0.7454, 0.0064], ["In", 0.7161, 0.5025, 0.9942], ["O", 0.2664, 0.3753, 0.5043], ["O", 0.0052, 0.8541, 0.6017], ["O", 0.7663, 0.8305, 0.5355], ["O", 0.653, 0.2929, 0.7718], ["O", 0.083, 0.2078, 0.9626], ["Hf", 0.887, 0.8883, 0.7395], ["O", 0.5126, 0.1776, 0.8651], ["O", 0.2209, 0.1197, 0.8719], ["O", 0.8621, 0.4247, 0.8793], ["O", 0.2797, 0.011, 0.9415], ["Hf", 0.5697, 0.4612, 0.7795], ["O", 0.8225, 0.2188, 0.8168], ["O", 0.0001, 0.0785, 0.6452], ["Hf", 0.752, 0.2374, 0.5889], ["Al", 0.8367, 0.6087, 0.7601], ["O", 0.5848, 0.8173, 0.8176], ["O", 0.8175, 0.7237, 0.7223], ["O", 0.4343, 0.2269, 0.5092], ["O", 0.9431, 0.3972, 0.8015], ["Hf", 0.1343, 0.0892, 0.7513], ["O", 0.104, 0.6588, 0.9749], ["Al", 0.4038, 0.3628, 0.5269], ["O", 0.0889, 0.5375, 0.868], ["O", 0.4682, 0.7417, 0.887], ["Hf", 0.3572, 0.1503, 0.8344], ["Al", 0.3945, 0.2893, 0.7283], ["O", 0.1133, 0.3249, 0.8603], ["O", 0.1472, 0.7142, 0.5861], ["O", 0.6318, 0.3823, 0.8439], ["Hf", 0.9099, 0.8788, 0.9267], ["Hf", 0.9826, 0.7569, 0.8354], ["Hf", 0.328, 0.9522, 0.6965], ["O", 0.8144, 0.9733, 0.783], ["Hf", 0.1733, 0.1404, 0.6393], ["O", 0.108, 0.1745, 0.5728], ["O", 0.2332, 0.519, 0.9295], ["Hf", 0.5727, 0.9603, 0.8462], ["O", 0.2487, 0.7873, 0.9061], ["O", 0.6538, 0.6073, 0.4826], ["O", 0.5836, 0.579, 0.836], ["O", 0.9508, 0.5457, 0.7361], ["Hf", 0.5629, 0.1096, 0.7404], ["O", 0.3247, 0.5455, 0.8285], ["Hf", 0.7734, 0.0094, 0.5202], ["O", 0.3648, 0.9383, 0.4757], ["Hf", 0.4643, 0.7034, 0.8207], ["Hf", 0.4748, 0.2797, 0.6272], ["O", 0.0493, 0.225, 0.7202], ["Al", 0.1857, 0.4887, 0.5256], ["O", 0.3918, 0.3652, 0.5823], ["O", 0.5582, 0.9682, 0.91], ["O", 0.4832, 0.461, 0.6411], ["Al", 0.0035, 0.695, 0.6], ["O", 0.9515, 0.0334, 0.5193], ["Al", 0.7824, 0.3518, 0.9204], ["O", 0.7184, 0.1394, 0.7142], ["O", 0.4082, 0.0168, 0.5541], ["O", 0.4362, 0.9069, 0.6446], ["O", 0.3077, 0.3184, 0.6857], ["O", 0.2323, 0.1002, 0.6978], ["O", 0.694, 0.2357, 0.9044], ["O", 0.2724, 0.6089, 0.7437], ["O", 0.4972, 0.6669, 0.6853], ["Al", 0.2891, 0.4947, 0.7771], ["O", 0.9604, 0.6453, 0.6515], ["O", 0.2193, 0.9358, 0.7498], ["O", 0.7631, 0.1891, 0.5252], ["Hf", 0.6594, 0.211, 0.8337], ["O", 0.3531, 0.1364, 0.6252], ["Hf", 0.1238, 0.0884, 0.9245], ["Al", 0.3707, 0.513, 0.6058], ["Hf", 0.1854, 0.7688, 0.7644], ["O", 0.0017, 0.1193, 0.8789], ["O", 0.7227, 0.6515, 0.8934], ["Al", 0.5786, 0.543, 0.6717], ["Al", 0.317, 0.9099, 0.5262], ["O", 0.1004, 0.4673, 0.6945], ["O", 0.9133, 0.4333, 0.4923], ["O", 0.9874, 0.7322, 0.9003], ["O", 0.3562, 0.3107, 0.8638], ["Al", 0.205, 0.4067, 0.663], ["O", 0.2966, 0.5505, 0.5541], ["Al", 0.091, 0.078, 0.5308], ["Hf", 0.8817, 0.9548, 0.6242], ["O", 0.9964, 0.0129, 0.7272], ["O", 0.2122, 0.9704, 0.6302], ["O", 0.1698, 0.9553, 0.5423], ["Hf", 0.3809, 0.8913, 0.9129], ["Al", 0.2937, 0.6978, 0.5672], ["Al", 0.0518, 0.3121, 0.5843], ["O", 0.72, 0.056, 0.8638], ["O", 0.6303, 0.1159, 0.9756], ["O", 0.1238, 0.3073, 0.6332], ["O", 0.4209, 0.1849, 0.7685], ["O", 0.312, 0.8495, 0.582], ["O", 0.8979, 0.6222, 0.5675], ["Al", 0.8084, 0.3392, 0.7813], ["O", 0.8318, 0.9634, 0.6829], ["Al", 0.001, 0.4215, 0.8528], ["Hf", 0.1394, 0.6652, 0.9126], ["O", 0.0218, 0.1101, 0.8012], ["Al", 0.5051, 0.1212, 0.5365], ["O", 0.8568, 0.3478, 0.9677], ["O", 0.4465, 0.4907, 0.9017], ["Al", 0.4197, 0.7551, 0.6493], ["Hf", 0.9014, 0.141, 0.6962], ["Hf", 0.5622, 0.6143, 0.9118], ["Hf", 0.5144, 0.335, 0.9005], ["Al", 0.4012, 0.6844, 0.7306], ["O", 0.1444, 0.7288, 0.8247], ["Al", 0.6385, 0.5323, 0.5323], ["O", 0.7178, 0.5767, 0.6604], ["O", 0.2954, 0.7586, 0.516], ["O", 0.6462, 0.3198, 0.6334], ["O", 0.5025, 0.6147, 0.7654], ["O", 0.0036, 0.8313, 0.7797], ["O", 0.7991, 0.7865, 0.6235], ["Hf", 0.6961, 0.3033, 0.6935], ["Hf", 0.2564, 0.4462, 0.8726], ["Al", 0.1568, 0.8713, 0.5899], ["O", 0.4083, 0.4069, 0.7629], ["Hf", 0.7493, 0.5416, 0.85], ["O", 0.4091, 0.8419, 0.9743], ["Hf", 0.0333, 0.3866, 0.7447], ["O", 0.3649, 0.7758, 0.7774], ["Hf", 0.8843, 0.0557, 0.8332], ["O", 0.8522, 0.3178, 0.7284], ["O", 0.5979, 0.0358, 0.5037], ["O", 0.7884, 0.0535, 0.5872], ["Al", 0.669, 0.078, 0.9214], ["O", 0.2507, 0.5182, 0.6359], ["O", 0.5178, 0.241, 0.6966], ["O", 0.5842, 0.644, 0.9729], ["O", 0.4635, 0.2811, 0.9535], ["O", 0.5082, 0.4667, 0.513], ["O", 0.3235, 0.7809, 0.6941], ["O", 0.88, 0.8047, 0.9802], ["O", 0.1244, 0.1233, 0.4806], ["O", 0.0471, 0.9505, 0.9434], ["O", 0.824, 0.9414, 0.4655], ["O", 0.6098, 0.449, 0.7156], ["O", 0.9026, 0.3305, 0.581], ["Al", 0.8133, 0.6825, 0.6653], ["O", 0.5961, 0.0734, 0.7993], ["O", 0.6501, 0.6343, 0.57], ["O", 0.1278, 0.5773, 0.4854], ["Al", 0.0422, 0.6057, 0.6962], ["O", 0.0675, 0.4401, 0.5554], ["O", 0.7882, 0.9957, 0.9397], ["Al", 0.8977, 0.4622, 0.5482], ["O", 0.7486, 0.4943, 0.7812], ["O", 0.4023, 0.6662, 0.6062], ["Al", 0.3635, 0.9855, 0.6054], ["O", 0.5687, 0.1886, 0.5815], ["O", 0.1684, 0.4122, 0.778], ["O", 0.4003, 0.9792, 0.8509], ["O", 0.4724, 0.983, 0.7228], ["O", 0.217, 0.1782, 0.7972], ["Al", 0.1085, 0.1812, 0.8406], ["O", 0.091, 0.7314, 0.7154], ["O", 0.6644, 0.4491, 0.9287], ["O", 0.8592, 0.6489, 0.8146], ["O", 0.9106, 0.8999, 0.8598], ["O", 0.7415, 0.4244, 0.5418], ["Al", 0.7667, 0.7183, 0.5732], ["O", 0.8236, 0.2255, 0.6504]]}, "definitions": "The barrier for holes is the channel's valence edge less the insulator's, and that for electrons is the insulator's conduction edge less the channel's. By our own rule, the glass's valence edge passes over one filled level for every 20 anions, which in oxides usually puts it 0.2 to 0.7 eV under the highest, and with nitrogen can put it further. Its conduction edge passes over up to as many empty levels that are spread over fewer than ten atoms.", "run_times": ["r²SCAN and HSE06 on the channel's crystal in our DFT code (8 atoms): 279 s on 16 vCPUs (AMD EPYC).", "melt, quench and vibrations of the glass with PET-MAD, 6 runs (110 atoms): 1,183 to 3,055 s each on 4 vCPUs (AMD EPYC, Intel Xeon).", "r²SCAN relaxation of the glass in our DFT code, 6 runs (110 atoms): 103 to 421 s each on 16 vCPUs (AMD EPYC, Intel Xeon).", "levels of the glass in our DFT code, once with HSE06 and twice with dielectric-dependent PBE0, 6 runs (110 atoms): 289 to 497 s each on 16 vCPUs (AMD EPYC).", "melt and quench of the insulator on the channel with PET-MAD, 10 runs (254 atoms): 557 to 2,826 s each on 16 vCPUs (AMD EPYC, Intel Xeon).", "r²SCAN relaxation of the stack in our DFT code, 10 runs (254 atoms): 331 to 510 s each on 16 vCPUs (AMD EPYC, Intel Xeon)."]}